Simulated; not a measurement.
{"formula": "C10H16N2O8Pd", "space_group": "P1", "property": "relaxed structure and formation energy", "method": {"name": "r²SCAN+rVV10", "program": "dft", "known_error": "On molecular and organic crystals with hydrogen in our tests, none with a Hubbard U, it put 14 formation energies 0.1 eV per atom below their measured enthalpies, and made volumes 5% too small, on average. Its competing phases and elements may have used any of our builds. Put on one zero, their energies agreed within 0.13 meV per atom in nine of ten, but about one magnetic run in fifty ended in another state."}, "notes": ["The hull is built from a list of measured and predicted phases of these elements, in the same method. Most of those were relaxed by a learned potential and then loosely by DFT, which in a few left the potential's cell as it was.", "In our tests the cohesive energies of 22 transition metals missed by 0.4 eV per atom on average, and a compound carries its elements' errors in proportion.", "The formation energy leaves out zero-point energy, which matters with so much hydrogen, and in our tests those of compounds rich in N–H bonds lay 0.06 to 0.19 eV per atom below their measured enthalpies.", "The cohesive energy is relative to free atoms, and not to free molecules.", "An organic compound can lie far above the hull and still keep, since its bonds change only over high barriers.", "The groups are judged by their atoms' distances, and leave out bonds to metals.", "A label such as N1 counts that element's sites, in the structure's order.", "The formation energy is relative to N₂ molecules, H₂ molecules, fcc Pd (ferromagnetic in r²SCAN+rVV10, unlike the real metal; the moments lower that metal by about 10 meV per Pd atom), graphite and O₂ molecules.", "Our list of phases has no other structure of this formula, so none was compared.", "In a crystal of molecules, the gap in r²SCAN+rVV10 was typically 35 to 45% narrower than by G₀W₀ in our tests."], "structure": {"cell": {"a": 4.812, "b": 5.112, "c": 13.15, "alpha": 92.73, "beta": 100.62, "gamma": 104.94}, "sites": [["N", "1a", 0.0037, 0.0105, 0.0021], ["N", "1a", 0.1488, 0.4151, 0.8167], ["H", "1a", -0.0354, 0.2576, 0.7871], ["H", "1a", 0.0959, 0.8152, 0.1345], ["H", "1a", 0.1813, 0.1771, 0.0286], ["H", "1a", 0.2655, 0.8567, 0.5621], ["H", "1a", 0.2997, 0.3356, 0.8607], ["H", "1a", 0.3075, 0.4067, 0.3458], ["H", "1a", 0.4212, 0.4268, 0.7059], ["H", "1a", 0.5506, 0.1717, 0.4612], ["H", "1a", 0.5843, 0.0716, 0.12], ["H", "1a", 0.6195, 0.7242, 0.2502], ["H", "1a", 0.8379, 0.0829, 0.9636], ["H", "1a", 0.8821, 0.647, 0.6682], ["H", "1a", 0.9488, 0.2504, 0.1748], ["H", "1a", 0.8954, 0.3237, 0.6208], ["H", "1a", 0.9692, 0.9249, 0.3107], ["H", "1a", 0.9146, 0.6909, 0.4923], ["Pd", "1a", 0.0722, 0.7137, 0.9074], ["C", "1a", 0.0238, 0.5358, 0.6401], ["C", "1a", 0.1065, 0.656, 0.5426], ["C", "1a", 0.2393, 0.487, 0.4805], ["C", "1a", 0.278, 0.5414, 0.7305], ["C", "1a", 0.4579, 0.8318, 0.7684], ["C", "1a", 0.6173, 0.0923, 0.3263], ["C", "1a", 0.68, 0.603, 0.044], ["C", "1a", 0.76, 0.934, 0.264], ["C", "1a", 0.794, 0.0475, 0.1606], ["C", "1a", 0.9053, 0.8702, 0.0908], ["O", "1a", 0.2041, 0.5234, 0.3808], ["O", "1a", 0.3737, 0.3292, 0.5192], ["O", "1a", 0.4005, 0.9434, 0.8501], ["O", "1a", 0.458, 0.2285, 0.2858], ["O", "1a", 0.462, 0.5069, 0.0805], ["O", "1a", 0.6429, 0.9561, 0.7217], ["O", "1a", 0.6694, 0.07, 0.4268], ["O", "1a", 0.7362, 0.4856, 0.9635]], "relaxed_in": "r²SCAN+rVV10", "before_relaxation": {"source": "a measured one from the Crystallography Open Database", "space_group": "P1", "cell": {"a": 4.886, "b": 5.16, "c": 13.365, "alpha": 93.72, "beta": 99.73, "gamma": 104.25}, "sites": [["N", "1a", 0, 0, 0], ["N", "1a", 0.151, 0.416, 0.8126], ["H", "1a", 0.002, 0.284, 0.7954], ["H", "1a", 0.0722, 0.8194, 0.1301], ["H", "1a", 0.152, 0.121, 0.0274], ["H", "1a", 0.2606, 0.841, 0.5682], ["H", "1a", 0.27, 0.345, 0.8484], ["H", "1a", 0.309, 0.445, 0.3564], ["H", "1a", 0.4136, 0.4486, 0.7075], ["H", "1a", 0.586, 0.148, 0.4604], ["H", "1a", 0.5964, 0.0554, 0.1222], ["H", "1a", 0.6266, 0.7364, 0.2446], ["H", "1a", 0.86, 0.055, 0.9724], ["H", "1a", 0.9031, 0.6437, 0.6678], ["H", "1a", 0.917, 0.2229, 0.1731], ["H", "1a", 0.9198, 0.3555, 0.6223], ["H", "1a", 0.9385, 0.9204, 0.2978], ["H", "1a", 0.947, 0.6964, 0.5039], ["Pd", "1a", 0.0683, 0.7124, 0.9064], ["C", "1a", 0.032, 0.5449, 0.6423], ["C", "1a", 0.119, 0.6644, 0.5468], ["C", "1a", 0.2448, 0.494, 0.4838], ["C", "1a", 0.284, 0.552, 0.7315], ["C", "1a", 0.455, 0.835, 0.7712], ["C", "1a", 0.6116, 0.0864, 0.3234], ["C", "1a", 0.681, 0.604, 0.0395], ["C", "1a", 0.748, 0.9239, 0.2592], ["C", "1a", 0.785, 0.0398, 0.1583], ["C", "1a", 0.904, 0.867, 0.0887], ["O", "1a", 0.2037, 0.5253, 0.3859], ["O", "1a", 0.3783, 0.3352, 0.5193], ["O", "1a", 0.3868, 0.941, 0.853], ["O", "1a", 0.4522, 0.22, 0.2857], ["O", "1a", 0.4623, 0.5042, 0.0737], ["O", "1a", 0.6385, 0.9564, 0.726], ["O", "1a", 0.6691, 0.0668, 0.4225], ["O", "1a", 0.7365, 0.4853, 0.9604]]}}, "values": {"formation_energy_eV_per_atom": -0.578, "energy_above_hull_meV_per_atom": 139, "cohesive_energy_eV_per_atom": 4.67, "band_gap_eV": 3.01, "gap_is_direct": false, "least_direct_gap_eV": 3.04, "density_g_per_cm3": 2.17, "volume_Å3_per_atom": 8.26, "magnetic_order": "none", "covalent_groups_of_non_metals_per_formula_unit": {"C5H8NO4": 2}, "dimensions_of_bonding": 0, "is_polar": true, "nearest_neighbours_Å": {"H–O": 1.01, "N–H": 1.02, "H–C": 1.09, "C–O": 1.23, "Pd–O": 2.0}, "neighbours": {"N1 and N2": "2 H at 1.02 to 1.03 Å (107 to 108° apart), 1 C at 1.49 Å and 1 Pd at 2.04 to 2.05 Å (C–N–Pd 105 to 108°)", "H1 and H3": "1 N at 1.03 Å, facing 1 O at 1.87 to 1.91 Å (N–H···O 171 to 174°)", "H2, H4, H7, H9, H10, H12, H13, H14, H15 and H16": "1 C at 1.09 to 1.10 Å", "H5 and H11": "1 N at 1.02 to 1.03 Å, facing 1 O at 2.19 to 2.24 Å (N–H···O 133 to 135°)", "H6 and H8": "1 O at 1.01 Å, facing 1 O at 1.57 to 1.58 Å (O–H···O 177 to 178°)", "Pd": "2 O at 2.00 and 2.02 Å and 2 N at 2.04 and 2.05 Å [PdO₂N₂ square, angles 81 to 99°]", "C1, C2, C8 and C9": "2 H at 1.09 to 1.10 Å (105 to 107° apart) and 2 C at 1.49 to 1.53 Å (C–C–C 112 to 117°)", "C3, C5, C6 and C7": "2 O at 1.23 to 1.32 Å (122 to 123° apart) and 1 C at 1.49 to 1.53 Å", "C4 and C10": "1 H at 1.09 to 1.10 Å, 1 N at 1.49 Å and 2 C at 1.52 to 1.53 Å", "O1 and O7": "1 H at 1.01 Å and 1 C at 1.32 Å", "O2, O4, O5 and O6": "1 C at 1.23 Å", "O3 and O8": "1 C at 1.30 Å and 1 Pd at 2.00 to 2.02 Å (C–O–Pd 114 to 115°)"}, "lowest_mixture_of_other_formulas": [{"formula": "(NH4)4(CO3)(HCO3)2·H2O", "space_group": "Fmm2", "share_of_atoms": 0.5, "formation_energy_eV_per_atom": -0.915, "structure_is_from": "the Materials Project"}, {"formula": "H2O", "space_group": "R-3", "share_of_atoms": 0.243, "formation_energy_eV_per_atom": -1.067, "structure_is_from": "the Materials Project"}, {"formula": "C", "share_of_atoms": 0.23}, {"formula": "Pd", "share_of_atoms": 0.027}], "energy_above_that_mixture_meV_per_atom": 139}, "measured": ["Measured at 200 K: a = 4.886 Å, b = 5.160 Å, c = 13.365 Å, α = 93.72°, β = 99.73° and γ = 104.25° (Seifert et al., Acta Crystallographica E, 2011; COD 2232092). The relaxed volume is 4.5% smaller. In the measured cell, the relaxed fractional coordinates put every atom but H within 0.09 Å of its measured place, and every H within 0.29 Å. A measured place of H is often rough, above all where it was found with X-rays, which hardly see H and put it too near the atom that it is bonded to.", "Measured: volume 8.65 Å³/atom (200 K, diffraction)."], "notes_on_the_results": {"notes": ["DFT reaches this structure both by itself and after a learned potential has taken the relaxation's first steps. No distortion of lower symmetry was looked for, except any that an order of spins or orbitals brings, so the crystal may be unstable against one.", "The strongest bonds, judged by their lengths, form separate PdC₁₀O₈N₂H₁₆ groups, and the shortest contact between those is H–O at 1.57 Å. Between atoms other than H it is O–O at 2.58 Å.", "No moments survive from a start with parallel spins.", "The band gap is indirect, from the zone-boundary point k = (0, 0.5, 0) to the zone-boundary point k = (−0.5, 0.5, 0.5). The least direct gap lies at the zone-boundary point k = (0, 0.5, 0). Here k is in the reciprocal axes of the conventional cell."]}, "run_times": {"relaxation_and_ground_state": ["The learned potential PET-MAD, first guess at the structure, which DFT may not use (37 atoms): 37 s on 4 vCPUs (AMD EPYC).", "r²SCAN+rVV10 single point, 2 runs (37 atoms, 32 k-points, spin-polarised): 12 to 24 s each on 16 vCPUs (AMD EPYC).", "r²SCAN+rVV10 relaxation, 3 runs (37 atoms): from 29 s (160 k-points, 2 steps) to 32 s (24 k-points, 11 steps) on 16 vCPUs (AMD EPYC), summing to 92 s.", "r²SCAN+rVV10 single point with band energies, 2 runs (37 atoms, 36 k-points): 17 s (bands at 46 k-points) and 27 s (bands at 159 k-points) on 16 vCPUs (AMD EPYC).", "Together these used 48 vCPU-minutes."]}}